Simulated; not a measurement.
{"formula": "ScZrCoCu", "space_group": "F-43m", "property": "optical response and colour of a metal", "method": {"name": "r²SCAN", "program": "dft", "known_error": "In our tests on 21 metals, its reflectance near 633 nm missed the measured one by 4 percentage points in the median, but by 19 to 28 in copper, TiN and AuAl₂, and in an earlier test by 38 in VN."}, "notes": ["The spectrum is that of independent particles, without local fields or spin–orbit coupling. The free electrons' damping isn't calculated, but taken as 0.1 eV. The transitions between bands are smeared by 0.1 eV, and their lifetimes, which would smooth peaks and dips, are left out.", "A reflectance is a flat surface's at normal incidence, and the colour is that of its mirror reflection in daylight. They and ε are means over polarisations. The film is free-standing and has that mean ε, and the sunlight is AM1.5G. The sphere is far smaller than the wavelength, and a value for a range is a mean over photon energy. The dip is the lowest clear local minimum from 390 to 750 nm, and its place is only rough.", "r²SCAN puts the filled d bands of Cu too high, so any transitions from them begin too low, in a true metal by some tenths of an eV. These are the figures of the magnetic order that is given, and can change much with that order. The plasma energy and colour can be far off if the moments are false.", "The lowest plasmon is taken as the first energy at which ε₁ rises through zero with an ε₂ under 2, or under 5 if that zero is sharp. The strongest peak of energy loss can lie far higher. Over 8 eV ε₁ often grazes zero, so the plasmon can be many eV wide, and another zero could have counted. Its energy hasn't been tested against measurement.", "The remaining notes are on the crystal's structure and ground state.", "r²SCAN puts the magnetic metals Cr, Fe and Co too low in energy beside many of their compounds, so one that has been made can seem unstable, most of all where that element is among its competing phases.", "r²SCAN can give a metal moments that are too large, or that the real one lacks, and can choose the wrong order."], "values": {"unscreened_plasma_energy_of_free_electrons_eV": 4.48, "lowest_plasmon_eV": 13.94, "interband_onset_eV": null, "reflectance_percent": {"450 nm": 38, "550 nm": 47, "633 nm": 56, "650 nm": 56}, "permittivity_at_633_nm": {"ε1": -4.0, "ε2": 17}, "dip_in_reflectance": {"wavelength_nm": 430, "reflectance_percent": 37}, "interband_ε2": {"0.5 eV": 65, "0.75 eV": 35, "1 eV": 22, "1.25 eV": 15, "1.5 eV": 15, "2 eV": 16, "3 eV": 11, "5 eV": 8.8}, "plasmonic_quality_−ε1/ε2_at_633_nm": 0.23, "colour_CIELAB": {"L*": 75, "a*": 6, "b*": 11, "C*": 13}, "sunlight_absorbed_by_an_opaque_piece_percent": 44, "daylight_through_a_10_nm_film_percent": 36, "absorption_of_a_small_sphere_in_water_um2_per_um3": {"400 to 700 nm": 18, "700 to 1350 nm": 7.3}, "mean_interband_ε2_from_800_to_2500_nm": 26}, "structure": {"cell": {"a": 6.424}, "sites": [["Sc", "4a", 0, 0, 0], ["Zr", "4b", 0.5, 0.5, 0.5], ["Co", "4c", 0.25, 0.25, 0.25], ["Cu", "4d", 0.75, 0.75, 0.75]], "relaxed_in": "r²SCAN", "starting_structure": "a calculated one from the Alexandria database"}, "ground_state": {"method": "r²SCAN", "program": "dft", "energy_above_hull_meV_per_atom": 55, "magnetic_order": "ferromagnetic"}, "notes_on_the_results": {"notes": ["The mean ε₁ first rises through zero at 1.43 eV, but with an ε₂ of 15 that is too damped to count as a plasmon. The lowest zero that is sharp, or has little loss, is the plasmon at 13.94 eV.", "Up to 8 eV, the mean ε₂ of the transitions between bands has local peaks of 21 at 1.8 eV and 13 at 3.4 eV. It is already over 1 at 0.3 eV, the lowest energy that is looked at, so no onset is given. A clear window, in which it stays under 1 just above the plasmon, is looked for only where the plasmon lies under 5 eV.", "Between 0.5 and 5 eV, a small sphere of it in water absorbs with its most prominent peak at 2.35 eV, where its cross-section for each volume is 23 μm² per μm³ and ε is −0.21 + 10i. By 5 eV that cross-section has risen further, to 61. The sphere's plasmon needs ε₁ near −3.5 and a small ε₂."]}, "run_times": {"this_property": ["r²SCAN single point with independent-particle optics (4 atoms, 16×16×16 k-mesh, 67 bands, k·p interpolation between the k-points, spin-polarised): 1.9 min on 4 vCPUs (AMD EPYC)."]}}